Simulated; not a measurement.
{"formula": "Zn2Te3O8", "space_group": "C2/c", "property": "Bader charges", "method": {"name": "r²SCAN, with Bader's analysis of the density", "program": "our DFT code", "known_error": "In our tests on over 100 crystals, our DFT code's and VASP's mean charges of an element differed by 0.01 e in the median, and by about 0.3 e at most, in perchlorates, where our DFT code's match a calculation with all the electrons."}, "notes": ["A Bader charge is not an oxidation state: in a salt it's usually smaller, and in an alloy it also counts how the atoms share the space.", "Our own script averages the atoms' charges, and gives any maximum of the density on a bond between two like atoms of a non-metal or metalloid to those atoms.", "The values leave out spin–orbit coupling.", "The remaining notes are on the crystal's structure and ground state.", "The gap in r²SCAN is typically 20 to 30% too narrow, by our tests."], "structure": {"cell": {"a": 12.696, "b": 5.192, "c": 11.833, "beta": 99.71}, "sites": [["Zn", "8f", 0.2275, 0.2197, 0.3427], ["Te", "4e", 0, 0.8664, 0.25], ["Te", "8f", 0.1368, 0.2035, 0.0534], ["O", "8f", 0.0815, 0.0908, 0.3545], ["O", "8f", 0.1133, 0.1037, 0.6411], ["O", "8f", 0.1971, 0.388, 0.1863], ["O", "8f", 0.2355, 0.5179, 0.4624]], "relaxed_in": "r²SCAN", "starting_structure": "a measured one from the Crystallography Open Database"}, "values": {"mean_charges_e": {"Zn": 1.41, "Te": 2.37, "O": -1.24}, "mean_basin_volumes_Å3": {"Zn": 9.4, "Te": 19.9, "O": 14.2}}, "ground_state": {"method": "r²SCAN", "program": "our DFT code", "energy_above_hull_meV_per_atom": 0, "magnetic_order": "none"}, "run_times": {"this_property": ["Our DFT code, r²SCAN single point with Bader charges (26 atoms, 98 k-points): 16 s on 16 vCPUs (AMD EPYC)."]}}